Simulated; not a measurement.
{"formula": "LiCu2AsS4", "space_group": "I-42m", "property": "refractive index and optical absorption", "method": {"name": "r²SCAN by independent particles, moved to HSE06's gap, without excitons, local fields, phonons or spin–orbit coupling", "program": "dft", "known_error": "In our tests on 54 crystals with direct gaps over 1.2 eV, it missed the refractive index measured below the gap by 3% on average, while Abbe numbers were about a quarter too high, and absorption near the edge was often only half the measured."}, "notes": ["The onsets share the error of HSE06's gap. In our tests on 80 compounds of Cu or Ag, HSE06 missed the measured gap by 0.35 eV on average, and was usually too narrow.", "The remaining notes are on the crystal's structure and ground state.", "r²SCAN puts Cu's and Ag's filled d levels too high, so such a compound's gap is typically 0.6 to 1.1 eV too narrow, and can close."], "caution": "Some of these results are doubtful; see the notes after them.", "structure": {"cell": {"a": 5.449, "c": 10.134}, "sites": [["Li", "2a", 0, 0, 0], ["Cu", "4d", 0, 0.5, 0.25], ["As", "2b", 0, 0, 0.5], ["S", "8i", 0.2324, 0.2324, 0.3702]], "relaxed_in": "r²SCAN", "starting_structure": "a calculated one from the Alexandria database"}, "values": {"refractive_index_at_long_wavelengths": 2.77, "electronic_permittivity": 7.66, "refractive_index_at_589_nm": 3.46, "refractive_index_at_589_nm_by_polarisation": {"across c": 3.3, "along c": 3.74}, "birefringence_at_long_wavelengths": 0.191, "birefringence_at_589_nm": 0.44, "abbe_number": null, "onset_of_direct_absorption_at_1_per_μm_eV": 1.81, "onset_above_band_gap_eV": 0.11, "onset_of_direct_absorption_at_10_per_μm_eV": 2.17, "direct_absorption_at_589_nm_per_μm": 8.2, "efficiency_of_an_ideal_solar_cell_0.5_μm_thick_by_direct_absorption_percent": 24.7}, "ground_state": {"method": "r²SCAN", "program": "dft", "energy_above_hull_meV_per_atom": 12, "magnetic_order": "none"}, "notes_on_the_results": {"notes": ["Every transition is moved up by 0.92 eV, which makes the least direct gap 1.78 eV, as in HSE06. The band gap in HSE06 is 1.70 eV, and without phonons nothing is absorbed between the two.", "The transition across r²SCAN's least direct gap, at Γ, is allowed: its Kane energy 2|p|²/m is 1.46 eV, as a mean over polarisations (2.2 across c and 0.00 along c). That is summed over the 2 transitions within about 0.03 eV of the lowest. Another strong transition lies only 0.12 eV higher, and isn't counted.", "Some polarisation reaches 1 per μm at 1.80 eV, and at 1.89 eV all of them do, a spread of 0.09 eV. By axis, it is first reached at 1.80 eV across c and 1.89 eV along c.", "Up to 9 eV, the mean ε₂, smoothed by 0.1 eV, has 5 peaks, of which the lowest in energy and the most prominent are 7.4 at 2.5 eV, 8.2 at 4.3 eV, 6.2 at 6.1 eV and 9.0 at 8.0 eV.", "Light of 589 nm lies above the direct gap, so the index there is the real part of a complex one, which we haven't tested and which can change fast with the wavelength. The mean index doesn't rise from 656 nm to 486, where it is 3.35 and 2.97, so it has no Abbe number.", "Sunlight (AM1.5G) offers 22.4 mA/cm² above the band gap of 1.70 eV, of which a film 500 nm thick on a mirror, with no reflection at its front, absorbs 19.2 by direct transitions. With only the radiative loss of a perfect absorber with that gap, a film's efficiency would be 24.7%. That is as uncertain as the absorption near the edge.", "The shift exceeds the gap that it corrects, so the strength of the absorption near the edge is uncertain. Local fields, which are strong in a molecule or a molecular ion, would lower the index most along its bonds, and can halve the birefringence."]}, "run_times": {"this_property": ["HSE06 single point with band energies (8 atoms, 5×5×5 k-mesh, bands at 3 k-points): 41 s on 16 vCPUs (Intel Xeon).", "r²SCAN single point with independent-particle optics (8 atoms, 245 k-points, 71 bands, k·p interpolation between the k-points): 56 s on 4 vCPUs (Intel Xeon).", "r²SCAN single point with independent-particle optics (8 atoms, 245 k-points, 1 k-point for the optics, 12 empty bands): 7 s on 4 vCPUs (AMD EPYC).", "Together these used 15 vCPU-minutes."]}}